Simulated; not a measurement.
{"series": "On bare CoO(100), one Co atom takes one acnac after another", "what_changes": "their number", "about": "These values are gathered from the members' own records, and the series may have further members that aren't given here. A pair of members is compared in the methods that have both. The methods disagree on it if two put it in opposite orders, each by more than any stated margin, and it's otherwise too close to tell if one is within that margin. Signs are counted likewise. A percentage is null where the mean size is within the margin. Agreement between methods doesn't show that they're right.", "quantities": [{"quantity": "the energy to take up the last ligand from its acid, in eV", "methods_and_checks": ["A model of a step in thermal atomic layer etching. Materials and reagents are varied systematically, so this pair needn't be a known or workable etch. Each value is the energy of its equation's right side less the left, so a large positive one is a very unfavourable step. What isn't in square brackets is a gas. Each gas is the one written molecule, though some would condense or form dimers, as those of Al and Ga do strongly. Plane-wave PAW DFT, with no zero-point terms. Learned potentials proposed the structures, r²SCAN+rVV10 converged them, and any other method is a single point on those. RPBE has no dispersion term, so can put a state that dispersion binds, as it does a large adsorbed molecule, far too high. This sort missed our check against whether acetylacetone etches oxide powders continuously, a little or not at all, which tests only an order. Over 9 cases, the energy of an atom's whole removal from one flat face in r²SCAN+rVV10 put 7 of 20 like pairs (35%) in the measured order, where the mark was 75% and chance gives 50%. So these energies alone don't tell which oxides an acid etches. No other acid was tested. Split afterwards, 4 of 6 pairs of one valence were right, but only 3 of the other 14. The likely reason is that these energies lack the entropy of the gas that is used up, and so favour a metal that takes more ligands. With two or more ligands on the atom, one search alone can miss a far lower form. "], "members": [{"member": "1", "note": "[surface] + Hacnac → [Co with 1 acnac, 1 H]. In r²SCAN+rVV10 another spin of the surface lies within 0.3 eV, which the other methods didn't calculate and may prefer. acnac is 4-iminopent-2-en-2-olate. HSE06-D3(BJ) and rev-vdW-DF2 are less sure here.", "r²SCAN+rVV10": -1.3, "HSE06-D3(BJ)": -1.17, "rev-vdW-DF2": -1.2, "RPBE": 0.18}, {"member": "2", "note": "[Co with 1 acnac, 1 H] + Hacnac → [Co with 2 acnac, 2 H]. In r²SCAN+rVV10 another spin of the surface lies within 0.3 eV, which the other methods didn't calculate and may prefer. With 2 acnac, the Co atom has moved 3.0 Å from its site, and is already partly removed. acnac is 4-iminopent-2-en-2-olate. HSE06-D3(BJ) and rev-vdW-DF2 are less sure here. Its own record lists a doubt.", "r²SCAN+rVV10": -1.88, "HSE06-D3(BJ)": -1.6, "rev-vdW-DF2": -1.88, "RPBE": -0.14}], "agreement": {"margin": 0.03, "all methods but RPBE": {"on_each_member's_sign": {"agree": 2, "disagree": 0}, "on_each_pair's_order": {"agree": 1, "disagree": 0}}, "all methods": {"on_each_member's_sign": {"agree": 1, "disagree": 1}, "on_each_pair's_order": {"agree": 1, "disagree": 0}}, "HSE06-D3(BJ) against r²SCAN+rVV10": {"on_each_member's_sign": {"agree": 2, "disagree": 0}, "on_each_pair's_order": {"agree": 1, "disagree": 0}, "mean_difference": 0.205, "mean_absolute_difference_as_percent_of_the_mean_size": 12.9, "mean_absolute_difference_in_changes_between_members_as_percent_of_their_mean_size": 25.9}, "rev-vdW-DF2 against r²SCAN+rVV10": {"on_each_member's_sign": {"agree": 2, "disagree": 0}, "on_each_pair's_order": {"agree": 1, "disagree": 0}, "mean_difference": 0.05, "mean_absolute_difference_as_percent_of_the_mean_size": 3.1, "mean_absolute_difference_in_changes_between_members_as_percent_of_their_mean_size": 17.2}, "RPBE against r²SCAN+rVV10": {"on_each_member's_sign": {"agree": 1, "disagree": 1}, "on_each_pair's_order": {"agree": 1, "disagree": 0}, "mean_difference": 1.61, "mean_absolute_difference_as_percent_of_the_mean_size": 101.3, "mean_absolute_difference_in_changes_between_members_as_percent_of_their_mean_size": 44.8}}}]}